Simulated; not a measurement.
{"formula": "Na3NpV2S6", "space_group": "C2/m", "property": "band gap", "method": {"name": "HSE06, without phonons or spin–orbit coupling", "program": "dft", "known_error": "We have no test on such magnets, and in our tests on four magnetic dioxides of actinides HSE06 missed the measured gap by 0.3 eV on average."}, "notes": ["HSE06 can open a false gap in a magnetic chalcogenide, pnictide or intermetallic compound of V, Cr, Fe, Co or Ni that is really a metal, or make a real gap far too wide: in one of our tests three times the measured one.", "Spin–orbit coupling, which is left out, splits a partly filled f shell, and may change this gap markedly.", "The remaining notes are on the crystal's structure and ground state.", "A partly filled 5f shell has several states in r²SCAN, and a calculation can end in one that is up to 0.1 eV per atom above the lowest, with another gap and another ranking of the magnetic orders.", "The ground state's moments on neptunium are the spins alone, without the orbital moments that spin–orbit coupling brings. The real moments on neptunium, and their order, may be quite different, or they may vanish.", "r²SCAN puts the filled 5f levels of neptunium too high and the empty ones too low, so the real gap may be much wider than r²SCAN's.", "r²SCAN can choose the wrong magnetic order, or give one to a crystal that really has none."], "caution": "The crystal's structure or ground state is in some doubt; see the notes after the results.", "values": {"band_gap_eV": 0.83, "gap_type": null, "least_direct_gap_eV": null, "band_gap_with_spin_orbit_eV": null}, "structure": {"cell": {"a": 6.403, "b": 11.21, "c": 6.959, "beta": 108.06}, "sites": [["Na", "2a", 0, 0, 0], ["Na", "4g", 0, 0.3372, 0], ["Np", "2d", 0, 0.5, 0.5], ["V", "4h", 0, 0.1716, 0.5], ["S", "4i", 0.2161, 0, 0.7119], ["S", "8j", 0.2502, 0.3237, 0.7165]], "relaxed_in": "r²SCAN", "starting_structure": "a calculated one from the Alexandria database"}, "ground_state": {"method": "r²SCAN", "program": "dft", "energy_above_hull_meV_per_atom": 0, "band_gap_eV": 0.3, "band_gap_with_spin_orbit_eV": 0.27, "magnetic_order": "ferromagnetic"}, "notes_on_the_results": {"notes": ["Whether the gap is direct is left open, since the calculated cell, of 24 atoms, is nearly 2 copies of a smaller one, whose bands it folds together.", "HSE06 with spin–orbit coupling isn't set up here for magnets. The change that the coupling makes in r²SCAN would leave a gap of 0.79 eV, but what it does to this partly filled shell there needn't hold in HSE06.", "The remaining notes are on the crystal's structure and ground state.", "A distortion to a lower symmetry shifts atoms by up to 0.10 Å, which is averaged out in the structure that is given."]}, "run_times": {"this_property": ["HSE06 single point (24 atoms, 16 k-points, spin-polarised): 10 min on 16 vCPUs (Intel Xeon).", "HSE06 single point (24 atoms, 16 k-points, spin-polarised): 4.7 min on 32 vCPUs (Intel Xeon).", "PBEsol+U single point, 2 runs (24 atoms, 9 k-points, spin-polarised): 21 to 71 s each on 4 vCPUs (Intel Xeon).", "PBEsol+U search for the lowest filling of the orbitals (24 atoms, 9 k-points, spin-polarised, light settings): 2.6 min on 4 vCPUs (Intel Xeon).", "Together these used 5.4 vCPU-hours."]}}